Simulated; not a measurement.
{"formula": "ScMgNi4", "space_group": "F-43m", "property": "plasma frequency and Fermi velocity", "method": {"name": "r²SCAN", "program": "The DFT code and BoltzTraP2 26.3.1", "known_error": "In our tests on 28 metals, its plasma frequencies missed the measured ones by 13% in the median and were mostly too high, most of all in the magnets Fe and FeSn, at 1.7 and 2.6 times the measured."}, "notes": ["BoltzTraP2 interpolated the bands from 220 irreducible k-points. The sums over the Fermi surface are at 300 K, without spin–orbit coupling. The plasma frequency is Drude's, unscreened. All electrons are taken to have one mean free path λ, which isn't calculated. Correlations that make electrons heavier are left out."], "structure": {"cell": {"a": 6.789}, "sites": [["Sc", "4a", 0, 0, 0], ["Mg", "4c", 0.25, 0.25, 0.25], ["Ni", "16e", 0.6243, 0.6243, 0.6243]], "relaxed_in": "r²SCAN", "starting_structure": "a calculated one from the Alexandria database"}, "values": {"plasma_frequency_eV": 3.94, "rms_fermi_velocity_1e5_m_per_s": 3.56, "resistivity_times_mean_free_path_1e-16_ohm_m2": 11.6}, "ground_state": {"method": "r²SCAN", "program": "dft", "energy_above_hull_meV_per_atom": 0, "magnetic_order": "none"}, "notes_on_the_results": {"notes": ["On their own k-mesh, these sums have 0.61 states per eV and atom at the Fermi level."]}, "run_times": {"this_property": ["r²SCAN single point with band energies, 5 runs (6 atoms, 8×8×8 k-mesh): from 12 s (bands at 45 k-points) to 28 s (bands at 320 k-points) on 4 vCPUs (AMD EPYC), summing to 99 s.", "BoltzTraP2, band interpolation and Boltzmann transport, 3 runs (6 atoms, 6 bands): from 5 s (45 irreducible k-points) to 7 s (104 irreducible k-points) on 4 vCPUs (Intel Xeon), summing to 18 s.", "Together these used 7.8 vCPU-minutes."]}}